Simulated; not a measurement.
{"stack_from_the_bottom_up": "Mo(110) | Zr3Al(111)", "subject": "The electrical resistance and the adhesion of a clean, sharp join of two conductors, as at the floor of a via in a chip's wiring.", "series": ["Sharp joins with Mo(110) (what changes is the other conductor, and with it the match of the lattices)", "Sharp joins with Zr3Al(111) (what changes is the other conductor, and with it the match of the lattices)"], "method": {"structure": "Plane-wave PAW r²SCAN in our DFT code, at 0 K, with a smooth cutoff centred on 450 eV and no spin–orbit coupling. The slab has 170 atoms and 130 Å², with vacuum beyond it and a dipole correction. Its crystals share one plane lattice, at which each bulk was relaxed along the normal. Each lead's outer planes keep that bulk's spacing, and the upper ones move as one block. The rest was relaxed with 8 k-points in the plane and 0.2 eV of Gaussian smearing, with spin. The candidate forms were ranked without spin, and only the lowest few were tried with it.", "search": "The learned potentials PET-MAD-XS and PET-MAD proposed forms, in 360 relaxations and short anneals. Those varied each crystal's translation and twin, and the number of each lead's atoms at its face (by whole formula units), which come from or go to its bulk. 2 of 2 independent searches ended within 0.01 J/m² of PET-MAD's lowest. r²SCAN relaxed 3 forms, and the lowest that kept both leads' crystals whole is given. The faces, their terminations and orientation, and the repeat were chosen, and not searched. The interfaces were kept sharp, so mixing and reaction weren't tried.", "resistance": "Landauer transmission at zero bias between two semi-infinite perfect crystals, from plane-wave PAW DFT in our DFT code, in r²SCAN, PBEsol and LAK (the meta-GGA of Lebeda, Aschebrock and Kümmel), all on one structure. The junction's potential comes from a slab of 324 atoms, with about 15 Å or more of each crystal, k-points that span 38 Å or more, a Gaussian smearing of 0.1 eV and no search for lower electronic states. Each crystal's potential comes from a bulk run of its own. The plane waves fade out smoothly around 450 eV in r²SCAN, 300 eV in PBEsol and 570 eV in LAK. The conductance per area, G, is averaged over the electrons' energies at 300 K, with the atoms at rest, and is summed over 42 inequivalent k-points in r²SCAN, on a fixed mesh of 10×8. With G₁ and G₂ the perfect crystals' ballistic conductances, the specific resistance is 1/G − (1/G₁ + 1/G₂)/2, a formula that takes the arriving electrons' directions to be randomised. 1 fΩ m² is 10⁻¹⁵ Ω m².", "adhesion": "The work of adhesion parts two materials. A bare lead is left with a perfect, pure face, for which any atoms come from or go to its bulk. Each half keeps the stack's plane lattice, and was shaken and relaxed by r²SCAN, with no search for reconstructions. The energies are single points with 12 k-points and 0.15 eV of smearing, extrapolated to none, each with a search for lower electronic states, which tries other magnetic orders in r²SCAN only. PBEsol and RPBE use r²SCAN's structures, scaled evenly to their own mean volume of the two leads."}, "checks_and_errors": {"resistance": "This method missed its lab check. On sharp joins of 27 pairs of elemental metals, the main method differed from the resistances measured in cold, mostly sputtered multilayers by a factor of 1.8 on average, with 16 too high, and several off by over threefold. A magnet counted by a quarter of the sum of its two spins' resistances. Without the 4 pairs that mix most in those samples the mean factor was 1.6. Where two pairs' measurements differ by over 75%, it ordered them rightly 83% of the time. Through a layer of h-BN it was many orders of magnitude under the one measurement, whose transferred sheet may not have been in clean contact. We found no usable measurement for a conducting liner, a residue or a compound's join. As a second code, SIESTA with TBtrans repeated 88 of our smaller junctions in PBEsol, on the same structures and by the same formula. Of those, 53 had a liner or residue, and 81 were drawn at random. It gave no result on 2 more. It hadn't finished 2 more. Our DFT code's whole resistance differed from SIESTA's by a median 1.9%, and by at most 17%.", "adhesion": "Works of adhesion missed our lab check, on 12 similar pairs, nearly all with Cu. Clean cells at 0 K differed from the measurements, most of which were made hot, by 99% of their size on average (10 too high).", "our_tests_of_these_stacks": "In 12 stacks, longer leads with refined k-points moved the resistance by under 4%, but by 9% through graphene. In eight, denser k-points moved the work by under 1%. Relaxing 4 Å more of each lead moved the work by up to 3%, and the resistance by up to 4% in six joins and by 5, 9 and 21% through three crystalline films. In 12 joins drawn at random, a search of twice the effort from another seed found a form over 0.01 J/m² lower once, by 0.02 J/m². Another orientation can change both values far more. ", "limits": "A real join is often rough, mixed or contaminated. A small repeat has no widely spaced misfit dislocations, and fixes the crystals' orientation and strain."}, "layers_in_r²SCAN": {"lower Mo": {"crystal": "bcc", "surface_cells": 18, "principal_strains_in_the_plane_percent": [2.3, 0.2], "strain_along_the_normal_percent": -1.0}, "upper Zr3Al": {"crystal": "L12", "surface_cells": 4, "principal_strains_in_the_plane_percent": [-0.3, -2.2], "strain_along_the_normal_percent": 0.6, "least_angle_between_its_closest_rows_and_those_of_the_crystal_below_deg": 0}, "atoms_added_to_the_lower_and_the_upper_lead's_perfect_face": [0, 0]}, "resistance": {"by_method": {"r²SCAN": {"specific_resistance_fOhm_m2": 1.79, "conductance_per_fOhm_m2": 0.3135, "perfect_crystal's_ballistic_conductance_per_fOhm_m2": {"lower Mo": 1.14, "upper Zr3Al": 0.519}, "percent_of_channels_reflected": {"lower Mo": 72.4, "upper Zr3Al": 39.5}, "percent_that_must_reflect_for_want_of_a_channel_at_the_same_wavevector_of_this_cell": {"lower Mo": 54.0, "upper Zr3Al": 0.0}, "change_in_the_resistance_on_every_other_k_point_percent": 1.0}, "PBEsol": {"specific_resistance_fOhm_m2": 1.76, "conductance_per_fOhm_m2": 0.3175, "perfect_crystal's_ballistic_conductance_per_fOhm_m2": {"lower Mo": 1.18, "upper Zr3Al": 0.516}, "percent_of_channels_reflected": {"lower Mo": 73.0, "upper Zr3Al": 38.4}, "percent_that_must_reflect_for_want_of_a_channel_at_the_same_wavevector_of_this_cell": {"lower Mo": 56.0, "upper Zr3Al": 0.0}, "change_in_the_resistance_on_every_other_k_point_percent": 1.8}, "LAK": {"specific_resistance_fOhm_m2": 1.84, "conductance_per_fOhm_m2": 0.3075, "perfect_crystal's_ballistic_conductance_per_fOhm_m2": {"lower Mo": 1.09, "upper Zr3Al": 0.525}, "percent_of_channels_reflected": {"lower Mo": 71.8, "upper Zr3Al": 41.4}, "percent_that_must_reflect_for_want_of_a_channel_at_the_same_wavevector_of_this_cell": {"lower Mo": 52.0, "upper Zr3Al": 0.0}, "change_in_the_resistance_on_every_other_k_point_percent": 0.6}}, "range_across_methods_as_percent_of_their_mean": 4.8, "what_it_adds_to_a_via_of_10_by_10_nm_in_r²SCAN_ohm": 17.9, "specific_resistance_if_the_join_scattered_every_electron_at_random_from_r²SCAN's_leads_fOhm_m2": 1.4}, "adhesion": {"lower Mo | upper Zr3Al": {"work_of_adhesion_J_m2": {"r²SCAN": 4.21, "PBEsol": 4.47, "RPBE": 3.7}, "work_functions_of_the_parted_faces_in_r²SCAN_eV": {"lower half": 4.46, "upper half": 4.23}}}, "with_copper_for_comparison": {"Cu(111) | Mo(110)": {"specific_resistance_fOhm_m2": {"r²SCAN": 1.46, "PBEsol": 1.39, "LAK": 1.53}, "work_of_adhesion_J_m2": {"r²SCAN": 3.58, "PBEsol": 3.82, "RPBE": 2.85}}, "Cu(111) | Zr3Al(111)": {"specific_resistance_fOhm_m2": {"r²SCAN": 1.72, "PBEsol": 1.66, "LAK": 1.77}, "work_of_adhesion_J_m2": {"r²SCAN": 3.1, "PBEsol": 3.31, "RPBE": 2.51}}}, "bonds_and_charges_in_r²SCAN": {"lower Mo | upper Zr3Al": {"spacing_of_the_two_first_layers_A": 2.39, "their_ranges_of_heights_A": [0.12, 0.15], "pairs_of_the_two_materials": {"Mo-Al": {"shortest_A": 2.74, "within_3.19_A": {"per_nm2": 8.5, "mean_A": 2.86}}, "Mo-Zr": {"shortest_A": 2.79, "within_3.48_A": {"per_nm2": 30.9, "mean_A": 3.03}}}, "atoms_at_the_interface": {"lower Mo": {"Mo": {"atoms": 18, "mean_hirshfeld_moment_muB": 0.0}}, "upper Zr3Al": {"Zr": {"atoms": 12, "mean_hirshfeld_moment_muB": -0.01}, "Al": {"atoms": 4, "mean_hirshfeld_moment_muB": 0.0}}}}, "the leads' deeper relaxed planes": {"lower Mo": {"Mo": {"atoms": 36, "mean_hirshfeld_moment_muB": 0.0}}, "upper Zr3Al": {"Zr": {"atoms": 24, "mean_hirshfeld_moment_muB": 0.0}, "Al": {"atoms": 8, "mean_hirshfeld_moment_muB": 0.0}}}}, "notes": ["r²SCAN found moments of up to 0.7 μB in the stack and 0.7 μB in the upper half, counting the slab's far faces.", "PBEsol found moments of up to 0.2 μB in the stack and 0.3 μB in the upper half, counting the slab's far faces.", "RPBE found moments of up to 0.5 μB in the stack and 0.5 μB in the upper half, counting the slab's far faces."], "structure": {"about": "The relaxed slab. Its first 36 atoms and its next 32 are perfect crystal, which the lower and the upper lead continue.", "cell_A": [[10.5862, 0.0, 0.0], [-0.2375, 12.2364, 0.0], [0.0, 0.0, 35.0]], "atoms_A": [["Mo", 5.828, 2.719, 8.706], ["Mo", 6.364, 5.438, 8.706], ["Mo", 6.899, 8.158, 8.706], ["Mo", 7.434, 10.877, 8.706], ["Mo", 8.207, 1.36, 8.706], ["Mo", 8.743, 4.079, 8.706], ["Mo", 9.278, 6.798, 8.706], ["Mo", 9.813, 9.517, 8.706], ["Mo", 0.0, 0.0, 8.706], ["Mo", 0.535, 2.719, 8.706], ["Mo", 1.071, 5.438, 8.706], ["Mo", 1.606, 8.158, 8.706], ["Mo", 2.141, 10.877, 8.706], ["Mo", 2.914, 1.36, 8.706], ["Mo", 3.45, 4.079, 8.706], ["Mo", 3.985, 6.798, 8.706], ["Mo", 4.52, 9.517, 8.706], ["Mo", 5.293, 0.0, 8.706], ["Mo", 7.286, 3.399, 6.5], ["Mo", 7.821, 6.118, 6.5], ["Mo", 8.356, 8.837, 6.5], ["Mo", 8.892, 11.557, 6.5], ["Mo", 9.664, 2.039, 6.5], ["Mo", 10.2, 4.759, 6.5], ["Mo", 0.149, 7.478, 6.5], ["Mo", 0.684, 10.197, 6.5], ["Mo", 1.457, 0.68, 6.5], ["Mo", 1.992, 3.399, 6.5], ["Mo", 2.528, 6.118, 6.5], ["Mo", 3.063, 8.837, 6.5], ["Mo", 3.598, 11.557, 6.5], ["Mo", 4.371, 2.039, 6.5], ["Mo", 4.907, 4.759, 6.5], ["Mo", 5.442, 7.478, 6.5], ["Mo", 5.977, 10.197, 6.5], ["Mo", 6.75, 0.68, 6.5], ["Zr", 3.6, 6.994, 25.344], ["Zr", 8.953, 3.935, 25.344], ["Zr", 3.719, 0.876, 25.344], ["Zr", 8.834, 10.053, 25.344], ["Zr", 6.217, 8.523, 25.344], ["Zr", 0.983, 5.464, 25.344], ["Zr", 6.336, 2.405, 25.344], ["Zr", 0.865, 11.582, 25.344], ["Zr", 0.924, 8.523, 25.344], ["Zr", 6.276, 5.464, 25.344], ["Zr", 1.043, 2.405, 25.344], ["Zr", 6.158, 11.582, 25.344], ["Al", 3.541, 10.053, 25.344], ["Al", 8.893, 6.994, 25.344], ["Al", 3.66, 3.935, 25.344], ["Al", 9.012, 0.876, 25.344], ["Zr", 0.073, 6.976, 27.886], ["Zr", 5.425, 3.917, 27.886], ["Zr", 0.192, 0.858, 27.886], ["Zr", 5.307, 10.035, 27.886], ["Zr", 2.69, 8.506, 27.886], ["Zr", 8.042, 5.446, 27.886], ["Zr", 2.808, 2.387, 27.886], ["Zr", 7.923, 11.565, 27.886], ["Zr", 7.983, 8.506, 27.886], ["Zr", 2.749, 5.446, 27.886], ["Zr", 8.102, 2.387, 27.886], ["Zr", 2.63, 11.565, 27.886], ["Al", 0.013, 10.035, 27.886], ["Al", 5.366, 6.976, 27.886], ["Al", 0.132, 3.917, 27.886], ["Al", 5.485, 0.858, 27.886], ["Mo", 1.553, 0.709, 15.227], ["Mo", 2.065, 3.391, 15.316], ["Mo", 2.49, 6.106, 15.346], ["Mo", 3.014, 8.851, 15.305], ["Mo", 3.583, 11.524, 15.328], ["Mo", 4.442, 2.07, 15.31], ["Mo", 4.911, 4.757, 15.319], ["Mo", 5.358, 7.459, 15.279], ["Mo", 5.924, 10.185, 15.292], ["Mo", 6.846, 0.715, 15.291], ["Mo", 7.342, 3.41, 15.291], ["Mo", 7.785, 6.106, 15.32], ["Mo", 8.273, 8.772, 15.296], ["Mo", 8.947, 11.59, 15.316], ["Mo", 9.739, 2.024, 15.315], ["Mo", 10.206, 4.75, 15.339], ["Mo", 0.054, 7.461, 15.301], ["Mo", 0.614, 10.172, 15.248], ["Mo", 2.944, 1.349, 13.121], ["Mo", 3.451, 4.084, 13.134], ["Mo", 3.965, 6.799, 13.144], ["Mo", 4.502, 9.52, 13.116], ["Mo", 5.3, -0.001, 13.111], ["Mo", 5.84, 2.723, 13.131], ["Mo", 6.358, 5.436, 13.12], ["Mo", 6.887, 8.154, 13.129], ["Mo", 7.436, 10.87, 13.111], ["Mo", 8.227, 1.355, 13.126], ["Mo", 8.752, 4.075, 13.146], ["Mo", 9.272, 6.789, 13.131], ["Mo", 9.791, 9.524, 13.112], ["Mo", 0.007, -0.005, 13.09], ["Mo", 0.546, 2.724, 13.115], ["Mo", 1.075, 5.437, 13.157], ["Mo", 1.591, 8.152, 13.118], ["Mo", 2.145, 10.876, 13.079], ["Mo", 4.381, 2.044, 10.916], ["Mo", 4.908, 4.762, 10.923], ["Mo", 5.434, 7.475, 10.916], ["Mo", 5.975, 10.193, 10.919], ["Mo", 6.755, 0.684, 10.92], ["Mo", 7.293, 3.4, 10.919], ["Mo", 7.818, 6.115, 10.924], ["Mo", 8.351, 8.831, 10.914], ["Mo", 8.89, 11.557, 10.914], ["Mo", 9.667, 2.046, 10.916], ["Mo", 10.203, 4.759, 10.919], ["Mo", 0.145, 7.472, 10.924], ["Mo", 0.684, 10.191, 10.909], ["Mo", 1.462, 0.689, 10.907], ["Mo", 1.997, 3.401, 10.925], ["Mo", 2.521, 6.116, 10.919], ["Mo", 3.062, 8.828, 10.914], ["Mo", 3.599, 11.559, 10.913], ["Zr", 3.759, 6.994, 17.721], ["Zr", 8.921, 3.988, 17.719], ["Zr", 3.58, 0.939, 17.724], ["Zr", 8.902, 10.061, 17.728], ["Zr", 6.364, 8.434, 17.697], ["Zr", 0.977, 5.441, 17.744], ["Zr", 6.154, 2.445, 17.708], ["Zr", 0.747, 11.616, 17.672], ["Zr", 1.088, 8.537, 17.696], ["Zr", 6.31, 5.465, 17.71], ["Zr", 0.854, 2.478, 17.719], ["Zr", 6.08, 11.669, 17.741], ["Al", 3.648, 10.069, 17.699], ["Al", 9.011, 7.013, 17.6], ["Al", 3.578, 3.973, 17.596], ["Al", 8.85, 0.913, 17.66], ["Zr", 0.085, 7.032, 20.249], ["Zr", 5.403, 3.97, 20.268], ["Zr", 0.175, 0.904, 20.274], ["Zr", 5.331, 10.066, 20.261], ["Zr", 2.725, 8.56, 20.28], ["Zr", 8.064, 5.52, 20.267], ["Zr", 2.781, 2.465, 20.233], ["Zr", 7.91, 11.632, 20.25], ["Zr", 8.004, 8.565, 20.291], ["Zr", 2.741, 5.511, 20.283], ["Zr", 8.061, 2.443, 20.246], ["Zr", 2.622, 11.613, 20.253], ["Al", 0.034, 10.077, 20.232], ["Al", 5.395, 7.017, 20.258], ["Al", 0.11, 3.968, 20.261], ["Al", 5.445, 0.907, 20.24], ["Zr", 7.128, 7.012, 22.804], ["Zr", 1.888, 3.954, 22.805], ["Zr", 7.235, 0.898, 22.792], ["Zr", 1.772, 10.076, 22.793], ["Zr", 9.755, 8.54, 22.797], ["Zr", 4.51, 5.484, 22.807], ["Zr", 9.851, 2.425, 22.799], ["Zr", 4.386, 11.6, 22.789], ["Zr", 4.462, 8.539, 22.804], ["Zr", 9.807, 5.485, 22.798], ["Zr", 4.562, 2.421, 22.79], ["Zr", 9.685, 11.594, 22.795], ["Al", 7.073, 10.074, 22.801], ["Al", 1.838, 7.015, 22.803], ["Al", 7.182, 3.956, 22.795], ["Al", 1.949, 0.895, 22.791]]}, "run_times": ["r²SCAN relaxation of a bulk crystal, in our DFT code (1 atoms): 4 s on 8 vCPUs (AMD EPYC).", "r²SCAN relaxation of a bulk crystal, in our DFT code (4 atoms): 18 s on 16 vCPUs (AMD EPYC).", "r²SCAN relaxation of the bulk crystals on their common plane lattice, in our DFT code (4 atoms): 54 s on 16 vCPUs (AMD EPYC).", "search for the stack's forms with the learned potentials PET-MAD-XS and PET-MAD, 2 runs (170 atoms): 584 to 705 s each on 16 vCPUs (AMD EPYC).", "r²SCAN relaxation of the stack, in our DFT code, 3 runs (169 to 170 atoms): 348 to 925 s each on 32 vCPUs (AMD EPYC, AMD EPYC 9755, Intel Xeon).", "r²SCAN single point of a strained bulk crystal, in our DFT code (1 atoms): 44 s on 16 vCPUs (Intel Xeon).", "r²SCAN single point, in our DFT code, 3 runs (80 to 170 atoms): 97 to 273 s each on one H100.", "r²SCAN relaxation of the stack, in our DFT code (170 atoms): 76 s on one H100.", "r²SCAN relaxation of one of the parted halves, in our DFT code, 2 runs (80 to 90 atoms): 127 to 233 s each on 16 vCPUs (AMD EPYC, Intel Xeon).", "r²SCAN single point, in our DFT code, 2 runs (80 to 90 atoms): 1,602 to 9,533 s each on 16 vCPUs (Intel Xeon).", "PBEsol relaxation of a bulk crystal, in our DFT code (1 atoms): 6 s on 8 vCPUs (AMD EPYC).", "PBEsol relaxation of a bulk crystal, in our DFT code (4 atoms): 41 s on 16 vCPUs (Intel Xeon).", "PBEsol single point, in our DFT code (90 atoms): 872 s on 16 vCPUs (AMD EPYC).", "RPBE relaxation of a bulk crystal, in our DFT code (1 atoms): 6 s on 8 vCPUs (AMD EPYC).", "RPBE relaxation of a bulk crystal, in our DFT code (4 atoms): 40 s on 16 vCPUs (Intel Xeon).", "RPBE single point, in our DFT code (90 atoms): 3,601 s on 16 vCPUs (Intel Xeon).", "r²SCAN relaxation of one of the parted halves, in our DFT code (80 atoms): 26 s on one H100.", "PBEsol single point, in our DFT code (80 atoms): 507 s on 32 vCPUs (Intel Xeon).", "RPBE single point, in our DFT code (80 atoms): 390 s on 32 vCPUs (AMD EPYC).", "PBEsol single point, in our DFT code (170 atoms): 65 s on one H100.", "RPBE single point, in our DFT code (170 atoms): 65 s on one H100.", "r²SCAN transmission in our DFT code (324 atoms): 243 s on one H100.", "PBEsol transmission in our DFT code (324 atoms): 197 s on one H100.", "LAK transmission in our DFT code (324 atoms): 583 s on one H100."]}